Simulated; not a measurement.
{"formula": "KCl", "space_group": "Fm-3m", "property": "sound speeds, the Debye temperature, and rough estimates of the thermal conductivity", "method": {"name": "Christoffel's equation for sound, starting from the crystal as relaxed in r²SCAN+D4", "program": "dft", "run_in": "r²SCAN+D4", "by_quantity": ["Debye temperature, longitudinal speed of sound, transverse speed of sound: r²SCAN+D4, from the elastic constants"], "in_general": "The elastic constants, from strained cells in the ground state's own method, give the speeds and the Debye temperature. Cahill's model gives the conductivity of a glass, and Slack's formula a rough one for the crystal, with no scattering calculated and the anharmonicity guessed from Poisson's ratio. In our test on 51 measured crystals, with r²SCAN's elastic constants, Slack's was typically off by a factor of 2.6, either way. The ground state's own program gives the stresses. Our own scripts fit the elastic constants to them, and apply the published formulas."}, "values": {"longitudinal_sound_speed_of_a_polycrystal_in_km/s": 4.12, "shear_sound_speed_of_a_polycrystal_in_km/s": 2.3, "Debye_mean_of_the_sound_speeds_in_km/s": 2.47, "highest_sound_speed_in_any_direction_in_km/s": 4.91, "lowest_sound_speed_in_any_direction_in_km/s": 1.79, "acoustic_impedance_of_a_polycrystal_in_MRayl": 8.3, "Debye_temperature_from_the_elastic_constants_in_K": 235, "least_lattice_thermal_conductivity_at_300_K_by_Cahill's_model_in_W/(m_K)": 0.47, "lattice_thermal_conductivity_at_300_K_by_Slack's_formula_in_W/(m_K)": 3.8}, "structure": {"cell": {"a": 6.269}, "sites": [["K", "4a", 0, 0, 0], ["Cl", "4b", 0.5, 0.5, 0.5]], "relaxed_in": "r²SCAN+D4", "starting_structure": "a measured one from the Crystallography Open Database"}, "notes_on_the_results": {"notes": ["Sound, from the elastic constants by the DFT code's r²SCAN+D4: in a polycrystal 4.12 km/s lengthwise and 2.30 in shear, from a bulk modulus of 19.9 GPa, a shear modulus of 10.7 GPa and a density of 2.01 g/cm³. Its acoustic impedance is 8.3 MRayl.", "The three waves' speeds in km/s are 4.91, 1.79 and 1.79 along a. Over all directions they range from 1.79 to 4.91.", "Debye temperature: 235 K, from a mean speed of 2.47 km/s, which is over the single crystal's directions and weights the slowest waves most.", "Cahill's model gives 0.47 W/(m K) at 300 K for the conductivity that its lattice would have as a glass, which is roughly the least that it could have.", "Slack's formula gives 3.8 W/(m K) at 300 K, for 2 atoms in the primitive cell and a Grüneisen parameter of 1.61, which is only guessed from Poisson's ratio, 0.27. No scattering of phonons was calculated.", "A scan of these strained cells with the program dftd4 found no sharp step in D4."]}, "run_times": {"this_calculation": ["r²SCAN+D4 relaxation in a fixed cell for the elastic constants, 3 runs (2 atoms, 7×7×7 k-mesh, 1 step): 2 to 8 s each on 4 vCPUs, summing to 17 s.", "dftd4, D4 dispersion coefficients under strain (2 atoms): 1 s on 4 vCPUs (Intel Xeon).", "Together these used 72 vCPU-seconds."]}}